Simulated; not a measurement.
{"formula": "Mg6PdAu5", "space_group": "Immm", "property": "Bader charges", "method": {"name": "r²SCAN, with Bader's analysis of the density", "program": "our DFT code", "known_error": "In our tests on over 100 crystals, our DFT code's and VASP's mean charges of an element differed by 0.01 e in the median, and by about 0.3 e at most, in perchlorates, where our DFT code's match a calculation with all the electrons."}, "notes": ["Sites are numbered by element in the order of the structure's list, and are given only where an element's atoms differ by 0.05 e or more.", "A Bader charge is not an oxidation state: in a salt it's usually smaller, and in an alloy it also counts how the atoms share the space.", "Our own script averages the atoms' charges, and gives any maximum of the density on a bond between two like atoms of a non-metal or metalloid to those atoms.", "Electrons between the atoms, as in an electride, count as an atom's unless the density has a maximum there.", "The values leave out spin–orbit coupling."], "structure": {"cell": {"a": 4.578, "b": 6.545, "c": 13.749}, "sites": [["Mg", "4g", 0, 0.2471, 0], ["Mg", "8l", 0, 0.2515, 0.3352], ["Pd", "2b", 0, 0.5, 0.5], ["Au", "2c", 0.5, 0.5, 0], ["Au", "4i", 0, 0, 0.1646], ["Au", "4j", 0.5, 0, 0.331]], "relaxed_in": "r²SCAN", "starting_structure": "a calculated one from the Alexandria database"}, "values": {"mean_charges_e": {"Mg": 1.61, "Pd": -1.43, "Au": -1.65}, "charges_of_unlike_sites_e": {"Au1": -1.72, "Au2": -1.68, "Au3": -1.59}, "mean_basin_volumes_Å3": {"Mg": 5.6, "Pd": 26.1, "Au": 29.2}}, "ground_state": {"method": "r²SCAN", "program": "our DFT code", "energy_above_hull_meV_per_atom": 0, "magnetic_order": "none"}, "run_times": {"this_property": ["Our DFT code, r²SCAN single point with Bader charges (12 atoms, 480 k-points): 12 s on 16 vCPUs (AMD EPYC)."]}}